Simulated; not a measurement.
{"series": "Zr on Ti in cubic SrTiO₃", "what_changes": "the dopant's concentration, and with it the shape of its ordered array", "about": "These values are gathered from the members' own records, and the series may have further members that aren't given here. A pair of members is compared in the methods that have both. The methods disagree on it if two put it in opposite orders, each by more than any stated margin, and it's otherwise too close to tell if one is within that margin. Signs are counted likewise. A percentage is null where the mean size is within the margin. Agreement between methods doesn't show that they're right.", "quantities": [{"quantity": "free electrons for each dopant, with holes negative", "methods_and_checks": ["Plane-wave PAW calculations in VASP 6.6.1 (our patched build) of ordered supercells with the undoped lattice, on r²SCAN's structures (with rVV10 in a layered host), with no spin–orbit coupling. Our own script unfolds their bands onto the host's."], "members": [{"member": "3.7% of the Ti sites (6.2×10²⁰ cm⁻³)", "note": "Some starts went lower by distorting the host throughout the cell, and those forms weren't taken.", "r²SCAN": 0.0, "TASK": 0.0, "LAK": 0.0}, {"member": "6.25% of the Ti sites (1.0×10²¹ cm⁻³)", "note": "Some starts went lower by distorting the host throughout the cell, and those forms weren't taken.", "HSE06": 0.0, "r²SCAN": 0.0, "TASK": 0.0, "LAK": 0.0}, {"member": "12.5% of the Ti sites (2.1×10²¹ cm⁻³)", "note": "Some starts went lower by distorting the host throughout the cell, and those forms weren't taken.", "HSE06": 0.0, "r²SCAN": 0.0, "TASK": 0.0, "LAK": 0.0}], "agreement": {"margin": 0.15, "all methods": {"on_each_member's_sign": {"agree": 0, "disagree": 0, "too_close_to_tell": 3}, "on_each_pair's_order": {"agree": 0, "disagree": 0, "too_close_to_tell": 3}}, "TASK against r²SCAN": {"on_each_member's_sign": {"agree": 0, "disagree": 0, "too_close_to_tell": 3}, "on_each_pair's_order": {"agree": 0, "disagree": 0, "too_close_to_tell": 3}, "mean_difference": 0.0, "mean_absolute_difference_as_percent_of_the_mean_size": null, "mean_absolute_difference_in_changes_between_members_as_percent_of_their_mean_size": null}, "LAK against r²SCAN": {"on_each_member's_sign": {"agree": 0, "disagree": 0, "too_close_to_tell": 3}, "on_each_pair's_order": {"agree": 0, "disagree": 0, "too_close_to_tell": 3}, "mean_difference": 0.0, "mean_absolute_difference_as_percent_of_the_mean_size": null, "mean_absolute_difference_in_changes_between_members_as_percent_of_their_mean_size": null}, "HSE06 against r²SCAN": {"on_each_member's_sign": {"agree": 0, "disagree": 0, "too_close_to_tell": 2}, "on_each_pair's_order": {"agree": 0, "disagree": 0, "too_close_to_tell": 1}, "mean_difference": 0.0, "mean_absolute_difference_as_percent_of_the_mean_size": null, "mean_absolute_difference_in_changes_between_members_as_percent_of_their_mean_size": null}}}, {"quantity": "the gap between the cell's own filled and empty bands, at the undoped lattice, in eV", "methods_and_checks": ["Plane-wave PAW calculations in VASP 6.6.1 (our patched build) of ordered supercells with the undoped lattice, on r²SCAN's structures (with rVV10 in a layered host), with no spin–orbit coupling. Our own script unfolds their bands onto the host's. It's over the k-points that were run, and counts the dopant's own bands. It's negative where they overlap, and isn't given where the carriers are clearly free or a band is partly filled."], "members": [{"member": "3.7% of the Ti sites (6.2×10²⁰ cm⁻³)", "note": "Some starts went lower by distorting the host throughout the cell, and those forms weren't taken.", "r²SCAN": 2.314, "TASK": 2.74, "LAK": 2.524}, {"member": "6.25% of the Ti sites (1.0×10²¹ cm⁻³)", "note": "Some starts went lower by distorting the host throughout the cell, and those forms weren't taken.", "HSE06": 3.378, "r²SCAN": 2.343, "TASK": 2.772, "LAK": 2.559}, {"member": "12.5% of the Ti sites (2.1×10²¹ cm⁻³)", "note": "Some starts went lower by distorting the host throughout the cell, and those forms weren't taken.", "HSE06": 3.429, "r²SCAN": 2.385, "TASK": 2.816, "LAK": 2.596}], "agreement": {"margin": 0.01, "all methods": {"on_each_member's_sign": {"agree": 3, "disagree": 0}, "on_each_pair's_order": {"agree": 3, "disagree": 0}}, "TASK against r²SCAN": {"on_each_member's_sign": {"agree": 3, "disagree": 0}, "on_each_pair's_order": {"agree": 3, "disagree": 0}, "mean_difference": 0.429, "mean_absolute_difference_as_percent_of_the_mean_size": 18.3, "mean_absolute_difference_in_changes_between_members_as_percent_of_their_mean_size": 7.0}, "LAK against r²SCAN": {"on_each_member's_sign": {"agree": 3, "disagree": 0}, "on_each_pair's_order": {"agree": 3, "disagree": 0}, "mean_difference": 0.212, "mean_absolute_difference_as_percent_of_the_mean_size": 9.0, "mean_absolute_difference_in_changes_between_members_as_percent_of_their_mean_size": 8.5}, "HSE06 against r²SCAN": {"on_each_member's_sign": {"agree": 2, "disagree": 0}, "on_each_pair's_order": {"agree": 1, "disagree": 0}, "mean_difference": 1.04, "mean_absolute_difference_as_percent_of_the_mean_size": 44.0, "mean_absolute_difference_in_changes_between_members_as_percent_of_their_mean_size": 21.4}}}, {"quantity": "the change in the gap between the host's band edges, at the undoped lattice, in eV", "methods_and_checks": ["Plane-wave PAW calculations in VASP 6.6.1 (our patched build) of ordered supercells with the undoped lattice, on r²SCAN's structures (with rVV10 in a layered host), with no spin–orbit coupling. Our own script unfolds their bands onto the host's. None of these functionals has the carriers' dynamical screening, which narrows a real doped crystal's gap, and only the hybrid has part of their exchange. The gap's narrowing by carriers missed our check: for Si in β-Ga₂O₃ and Zn in GaAs, HSE06 gave only about 12% of that inferred from measurements, and the meta-GGAs about 5%. For 11 isovalent dopants in tetrahedral hosts and In₂O₃, HSE06's change of gap, with the lattice free, always had the measured sign, and a median error of 0.02 eV, or 18% (15 to 34% in the meta-GGAs). It missed our check on the differences between one host's dopants. The array's shape matters. For 147 dopants in two shapes of cell, scaled to one concentration, r²SCAN's change of gap differed by a median of 0.012 eV (28% of it), and for one in ten by over 0.04 eV, or more than its own size. The edges are the host's own, at R and at Γ, and each is the mean of any states that the dopant splits, at one k-point of the cell. Its own states, a split-off one or another valley may lie further into the gap."], "members": [{"member": "3.7% of the Ti sites (6.2×10²⁰ cm⁻³)", "note": "Some starts went lower by distorting the host throughout the cell, and those forms weren't taken.", "r²SCAN": 0.035, "TASK": 0.037, "LAK": 0.037}, {"member": "6.25% of the Ti sites (1.0×10²¹ cm⁻³)", "note": "Some starts went lower by distorting the host throughout the cell, and those forms weren't taken.", "HSE06": 0.073, "r²SCAN": 0.065, "TASK": 0.068, "LAK": 0.067}, {"member": "12.5% of the Ti sites (2.1×10²¹ cm⁻³)", "note": "Some starts went lower by distorting the host throughout the cell, and those forms weren't taken.", "HSE06": 0.123, "r²SCAN": 0.108, "TASK": 0.113, "LAK": 0.11}], "agreement": {"margin": 0.01, "all methods": {"on_each_member's_sign": {"agree": 3, "disagree": 0}, "on_each_pair's_order": {"agree": 3, "disagree": 0}}, "TASK against r²SCAN": {"on_each_member's_sign": {"agree": 3, "disagree": 0}, "on_each_pair's_order": {"agree": 3, "disagree": 0}, "mean_difference": 0.00333, "mean_absolute_difference_as_percent_of_the_mean_size": 4.8, "mean_absolute_difference_in_changes_between_members_as_percent_of_their_mean_size": 4.1}, "LAK against r²SCAN": {"on_each_member's_sign": {"agree": 3, "disagree": 0}, "on_each_pair's_order": {"agree": 3, "disagree": 0}, "mean_difference": 0.002, "mean_absolute_difference_as_percent_of_the_mean_size": 2.9, "mean_absolute_difference_in_changes_between_members_as_percent_of_their_mean_size": 0.0}, "HSE06 against r²SCAN": {"on_each_member's_sign": {"agree": 2, "disagree": 0}, "on_each_pair's_order": {"agree": 1, "disagree": 0}, "mean_difference": 0.0115, "mean_absolute_difference_as_percent_of_the_mean_size": 13.3, "mean_absolute_difference_in_changes_between_members_as_percent_of_their_mean_size": 16.3}}}, {"quantity": "the change in the gap once the lattice is free, in eV", "methods_and_checks": ["Plane-wave PAW calculations in VASP 6.6.1 (our patched build) of ordered supercells with the undoped lattice, on r²SCAN's structures (with rVV10 in a layered host), with no spin–orbit coupling. Our own script unfolds their bands onto the host's. None of these functionals has the carriers' dynamical screening, which narrows a real doped crystal's gap, and only the hybrid has part of their exchange. The gap's narrowing by carriers missed our check: for Si in β-Ga₂O₃ and Zn in GaAs, HSE06 gave only about 12% of that inferred from measurements, and the meta-GGAs about 5%. For 11 isovalent dopants in tetrahedral hosts and In₂O₃, HSE06's change of gap, with the lattice free, always had the measured sign, and a median error of 0.02 eV, or 18% (15 to 34% in the meta-GGAs). It missed our check on the differences between one host's dopants. The array's shape matters. For 147 dopants in two shapes of cell, scaled to one concentration, r²SCAN's change of gap differed by a median of 0.012 eV (28% of it), and for one in ten by over 0.04 eV, or more than its own size. The edges are the host's own, at R and at Γ, and each is the mean of any states that the dopant splits, at one k-point of the cell. Its own states, a split-off one or another valley may lie further into the gap. To that is added the undoped host's change of gap, in r²SCAN, under the strain that would free the doped cell."], "members": [{"member": "3.7% of the Ti sites (6.2×10²⁰ cm⁻³)", "note": "Some starts went lower by distorting the host throughout the cell, and those forms weren't taken.", "r²SCAN": 0.02, "TASK": 0.021, "LAK": 0.021}, {"member": "6.25% of the Ti sites (1.0×10²¹ cm⁻³)", "note": "Some starts went lower by distorting the host throughout the cell, and those forms weren't taken.", "HSE06": 0.046, "r²SCAN": 0.039, "TASK": 0.042, "LAK": 0.04}, {"member": "12.5% of the Ti sites (2.1×10²¹ cm⁻³)", "note": "Some starts went lower by distorting the host throughout the cell, and those forms weren't taken.", "HSE06": 0.068, "r²SCAN": 0.053, "TASK": 0.058, "LAK": 0.055}], "agreement": {"margin": 0.01, "all methods": {"on_each_member's_sign": {"agree": 3, "disagree": 0}, "on_each_pair's_order": {"agree": 3, "disagree": 0}}, "TASK against r²SCAN": {"on_each_member's_sign": {"agree": 3, "disagree": 0}, "on_each_pair's_order": {"agree": 3, "disagree": 0}, "mean_difference": 0.003, "mean_absolute_difference_as_percent_of_the_mean_size": 8.0, "mean_absolute_difference_in_changes_between_members_as_percent_of_their_mean_size": 12.1}, "LAK against r²SCAN": {"on_each_member's_sign": {"agree": 3, "disagree": 0}, "on_each_pair's_order": {"agree": 3, "disagree": 0}, "mean_difference": 0.00133, "mean_absolute_difference_as_percent_of_the_mean_size": 3.6, "mean_absolute_difference_in_changes_between_members_as_percent_of_their_mean_size": 3.0}, "HSE06 against r²SCAN": {"on_each_member's_sign": {"agree": 2, "disagree": 0}, "on_each_pair's_order": {"agree": 1, "disagree": 0}, "mean_difference": 0.011, "mean_absolute_difference_as_percent_of_the_mean_size": 23.9, "mean_absolute_difference_in_changes_between_members_as_percent_of_their_mean_size": 57.1}}}, {"quantity": "the lattice's mean linear strain over the dopants' density, in Å³", "methods_and_checks": ["r²SCAN in VASP 6.6.1 (our patched build): the stress of an ordered supercell, relaxed at the undoped lattice, over the host's stiffness. Against measured lattices, for 17 dopants in Si, Ge, diamond, GaAs, GaSb and two oxides, the median error in the strain over the dopants' density was 0.25 Å³, or 9%, with every sign right, which passed our check. In those oxides, Nb's in SrTiO₃ was 1% too large, and Sn's in In₂O₃ 37% too small. It has no layered host."], "members": [{"member": "3.7% of the Ti sites (6.2×10²⁰ cm⁻³)", "note": "Some starts went lower by distorting the host throughout the cell, and those forms weren't taken.", "r²SCAN": 3.79}, {"member": "6.25% of the Ti sites (1.0×10²¹ cm⁻³)", "note": "Some starts went lower by distorting the host throughout the cell, and those forms weren't taken.", "r²SCAN": 3.74}, {"member": "12.5% of the Ti sites (2.1×10²¹ cm⁻³)", "note": "Some starts went lower by distorting the host throughout the cell, and those forms weren't taken.", "r²SCAN": 3.91}]}]}